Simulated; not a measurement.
{"property": "migration barrier of a dopant or an impurity", "host": "LiTaO3", "host_structure": "rhombohedral", "guest": "Si", "defect": "interstitial Si", "charge": 4, "unpaired_electrons": 0, "choice_of_charge": "A rough first look in r²SCAN tried the charges +4, +2 and 0, and set aside 0, for which it had no lowest form that held its carriers. This one was taken as the lowest of the rest over part of the gap. It needn't be the stable one at a given Fermi level.", "definition": "The highest point of the lowest path that was found on which the guest can travel without end in at least one direction, counted from the defect's lowest form (a form is a relaxed local minimum), at a fixed charge and spin. As for diffusion in equilibrium, the path needn't pass through that form, though a guest that starts there has to get out of it first. The guest may take a host atom's site while that atom stays beside it (within 3.3 Å for the lowest form, unless the path has a lower one, and about 4.7 Å on the way, or 0.3 Å more in the larger cell). It leaves out the energy to form the defect, and any trapping at others.", "method": "Plane-wave PAW DFT in our DFT code, on the host's r²SCAN lattice, with the supercell fixed and all atoms free. Forms were relaxed from many starts and joined by climbing-image elastic bands, in r²SCAN at 420 eV, in 80 sites with one mean-value k-point. The search then went on from its low forms and hops in 250 sites with the Γ point. In all it took 189 relaxations and 137 bands in r²SCAN. r²SCAN's barrier is from single points on the deciding structures, at 520 eV with one mean-value k-point. HSE06's adds to each of those the change from r²SCAN to HSE06 in the 80-site cell, where both relaxed the forms and the bands. HSE06 had no search of its own. The barrier has no spin polarisation. Single points at 420 eV, with the searches' k-points, then tested the lowest form and the highest saddle against r²SCAN's triplet and, if that lay under 2.5 eV above, against a start with opposite spins. Warnings about magnetism can come from those. A charged cell has a uniform background, and no correction, which would nearly cancel in a barrier. There is no zero-point, thermal, spin–orbit or added dispersion term.", "known_errors": "Against measured barriers of interstitials, r²SCAN missed 13 in covalent semiconductors, mostly silicon, by 0.11 eV on average (at worst 0.75 too low); 5 of H, Li and He in TiO₂, SnO₂ and In₂O₃ by 0.42 eV on average (at worst 1.15 too low); and 10 loosely measured ones, most in nitrides, by 0.43 eV on average (at worst 1.15 too low). HSE06 did about as well. None was of a halogen or in HfO₂, ZrO₂ or Al₂O₃, and a measured barrier can include trapping or be along a harder direction. The search can miss a lower form or path. A second one, with other random starts and twice the effort, moved 3 of 97 barriers by over 0.1 eV. VASP, on the same structures, came within 0.02 eV of 18 r²SCAN barriers of closed-shell defects in hosts with a gap, on average, and 0.11 at worst.", "migration_barrier_eV": {"r2SCAN": 2.49, "HSE06": 2.39}, "r2SCAN_barrier_is_for_travel": "in all three dimensions", "directions": {"about": "These are r²SCAN's as relaxed, and those by extent count from form A. Directions and planes are in the conventional cell, and stand for their equivalents, which together may span more dimensions than one path does. All but the lowest had a lighter search, and so are upper bounds.", "r2SCAN_barriers_by_extent_of_travel_eV": {"in all three dimensions": 2.5}, "if_it_never_rests_on_a_host_site": {"r2SCAN_barrier_eV": 2.62, "from_a_form_whose_r2SCAN_energy_is_eV": 0.18, "which_is": "Si between the sites. Nearest to the guest are 6 O at 1.80 to 1.81 Å."}}, "path": {"about": "Structures and energies here are r²SCAN's as relaxed, before the final single points, and energies count from form A. A letter stands for all of a form's copies by symmetry, and a hop may be taken either way. Up to five of the lowest forms are listed, with those on the path. Other atoms than those named may lie well off their sites.", "forms": {"A": {"r2SCAN_energy_eV": 0.0, "is": "Si on a site of Li, with a displaced Li atom 3.0 Å from it. Nearest to the guest are 6 O at 1.78 to 1.89 Å."}, "B": {"r2SCAN_energy_eV": 0.18, "is": "Si between the sites. Nearest to the guest are 6 O at 1.80 to 1.81 Å."}, "C": {"r2SCAN_energy_eV": 0.26, "is": "Si 0.4 Å from a site of Li, with a displaced Li atom 2.2 Å from it. Nearest to the guest are 6 O at 1.79 to 1.82 Å and 1 Li at 2.23 Å."}, "D": {"r2SCAN_energy_eV": 0.74, "is": "Si 0.5 Å from a site of Ta, with a displaced Li atom 2.8 Å from it, and a host atom on another element's site. Nearest to the guest are 4 O at 1.62 to 1.77 Å."}, "E": {"r2SCAN_energy_eV": 0.83, "is": "Si 0.5 Å from a site of Ta, with a displaced Li atom 2.8 Å from it, and a host atom on another element's site. Nearest to the guest are 4 O at 1.62 to 1.78 Å."}, "F": {"r2SCAN_energy_eV": 1.36, "is": "Si between the sites. Nearest to the guest are 4 O at 1.59 to 1.66 Å."}, "G": {"r2SCAN_energy_eV": 1.43, "is": "Si between the sites, with a displaced Li atom 4.1 Å from it. Nearest to the guest are 4 O at 1.60 to 1.70 Å."}, "H": {"r2SCAN_energy_eV": 1.84, "is": "Si between the sites. Nearest to the guest are 4 O at 1.59 to 1.65 Å."}}, "hops": [{"hop": 1, "between": ["G", "A"], "largest_moves": "Si by 1.3 Å", "r2SCAN_energies_along_it_eV": [1.43, 1.9, 1.38, 0.87, 0.23, 0.0]}, {"hop": 2, "between": ["H", "G"], "largest_moves": "Li by 1.9 Å", "r2SCAN_energies_along_it_eV": [1.84, 1.9, 1.83, 1.66, 1.5, 1.43]}, {"hop": 3, "between": ["H", "F"], "largest_moves": "Si by 1.2 Å and Li by 1.0 Å", "r2SCAN_energies_along_it_eV": [1.84, 1.9, 2.12, 1.77, 1.49, 1.36]}, {"hop": 4, "between": ["B", "F"], "largest_moves": "Si by 1.5 Å and Li by 1.1 Å", "r2SCAN_energies_along_it_eV": [0.18, 0.27, 0.72, 1.06, 1.43, 1.76, 1.36]}, {"hop": 5, "between": ["B", "C"], "largest_moves": "Si by 3.0 Å and Li by 1.7 Å", "r2SCAN_energies_along_it_eV": [0.18, 0.29, 0.9, 1.22, 1.69, 2.5, 1.91, 1.55, 1.14, 0.59, 0.26], "is_the_highest": true}], "a_sequence_of_hops_that_repeats": [1, 2, 3, 4, 5, 5, 4, 3, 2, 1], "at_the_highest_saddle": "Nearest to the guest are 4 O at 1.64 to 1.73 Å."}, "r2SCAN_as_relaxed_by_sites_in_the_supercell_eV": {"80": 2.39, "250": 2.5, "80, for the larger cell's form and saddle": 2.39}, "structures": {"about": "The cells are the host's r²SCAN ones. The atoms are those within 4.5 Å of the guest, in Å from it, as r²SCAN relaxed them. The saddle needn't lie beside the lowest form.", "space_group": "R3c (161)", "conventional_cell_ang": [[5.137, 0.0, 0.0], [-2.568, 4.449, 0.0], [0.0, 0.0, 13.802]], "supercell_ang": [[0.0, 0.0, -13.802], [0.0, 14.829, 4.601], [12.842, 7.414, -4.601]], "lowest_form": ["Si 0.00 0.00 0.00", "O 1.58 0.02 0.82", "O -0.84 1.35 0.81", "O -0.76 -1.40 0.82", "O 0.59 1.28 -1.22", "O 0.81 -1.16 -1.22", "O -1.44 -0.12 -1.22", "Ta 0.00 -0.01 -2.86", "Li -2.58 1.42 -0.45", "Ta -0.01 3.04 -0.41", "Ta 2.65 -1.52 -0.42", "Ta -2.63 -1.58 -0.39", "O -3.17 -0.04 0.89", "O 1.54 2.80 0.91", "O 1.68 -2.76 0.91", "Ta 2.55 1.50 1.88", "Ta 0.05 -2.98 1.88", "Li 2.58 1.47 -2.03", "Li 0.00 -2.99 -2.04", "O 1.00 1.31 3.23", "Ta -2.61 1.42 2.08", "O 0.67 -1.54 3.23", "O -1.65 0.14 3.26", "O -1.67 3.03 -1.40", "O 3.55 -0.17 -1.40", "O -1.90 -3.01 -1.39", "Li -2.59 1.56 -2.52", "Li 0.05 2.98 2.66", "Li 2.59 -1.56 2.67", "O -0.67 -1.54 -3.68", "O 1.66 0.17 -3.69", "Li -2.61 -1.52 2.69", "O -0.99 1.32 -3.71", "Ta 0.04 -0.03 4.20", "O -3.45 2.68 0.84", "O -0.67 4.32 0.92", "O -3.41 -2.75 0.95", "O 4.09 -1.61 0.93"], "highest_saddle": ["Si 0.00 0.00 0.00", "O 0.42 -0.94 -1.28", "O -0.42 0.94 1.29", "O -1.43 0.49 -0.82", "O 1.46 -0.46 0.80", "O -0.35 -2.25 1.06", "O 0.40 2.29 -1.03", "Li -1.50 -0.82 1.93", "Li 1.48 0.82 -2.05", "Ta -1.31 2.47 -0.08", "Ta 1.38 -2.45 -0.14", "Ta 1.41 0.91 2.41", "Ta -1.32 -0.80 -2.58", "O -2.22 -2.03 -1.24", "O 2.31 2.09 1.23", "O 3.24 0.69 -1.14", "O 0.37 -0.52 3.46", "O -0.31 0.57 -3.46", "O -3.25 -0.78 1.18", "O -2.87 2.06 1.09", "O 2.95 -2.03 -1.10", "O -0.60 3.68 1.20", "Li -1.32 2.25 2.98", "Li 1.36 3.71 0.53", "O 0.61 -3.77 -1.17", "Li 3.97 -0.70 0.37", "O -2.24 0.53 3.39", "Li 1.29 -2.24 3.19", "O 2.22 -0.52 -3.45", "O 0.60 2.24 3.48", "O -0.61 -2.27 -3.48", "O 2.19 -3.46 1.22", "Li -1.30 -3.73 -1.83", "O -2.26 3.58 -1.20", "Ta -3.82 -2.20 -0.22", "Ta -1.27 -3.68 2.09", "O -1.86 -2.17 3.37", "Ta 3.87 2.23 -0.19", "O 1.91 2.16 -3.43"]}, "warnings_in_any_run_including_those_set_aside": {"cutoff_below_recommended": "The cutoff of 420 eV is below the recommended 500 eV.", "lost_moment": "An atom or the cell lost its initial magnetic moment.", "changed_spin": "The magnetic moment of an atom or the cell changed by 0.0 Bohr magnetons between two SCF runs.", "changed_orbitals": "An atom's p, d or f electrons moved to other orbitals or atoms between two SCF runs.", "neb_end_point": "The last end point is at least 1.261 eV higher than another geometry on the same side of the energy maximum, so the barrier from this end point is underestimated.", "barrier_in_doubt": "The path is highest at an end point, so it has no barrier, to the accuracy of force_tolerance.", "neb_electronic_states": "The barrier may be based on energies from two different electronic states."}, "run_times": ["a first look at one charge, with several r²SCAN relaxations side by side, in our DFT code (81 atoms): 311 s on 16 vCPUs (AMD EPYC).", "a stretch of the search, which is many r²SCAN relaxations and elastic bands, in our DFT code, 3 runs (81 to 251 atoms): 1,238 to 6,237 s each on 16 vCPUs (AMD EPYC).", "r²SCAN single point, in our DFT code, 2 runs (81 atoms): 15 to 16 s each on 16 vCPUs (AMD EPYC).", "r²SCAN single point, at the higher cutoff and on the finer mesh, in our DFT code, 3 runs (251 atoms): 49 to 71 s each on 16 vCPUs (AMD EPYC).", "relaxations in r²SCAN and then in HSE06, in our DFT code, 2 runs (81 atoms): 57 to 62 s each on 16 vCPUs (AMD EPYC).", "elastic bands in r²SCAN and then in HSE06, with their ends' relaxations, in our DFT code (81 atoms): 398 s on 16 vCPUs (AMD EPYC).", "HSE06 single point, in our DFT code (81 atoms): 32 s on 16 vCPUs (AMD EPYC).", "r²SCAN single points that test a closed shell against spin-polarised states, in our DFT code, 3 runs (81 to 251 atoms): 39 to 158 s each on 16 vCPUs (AMD EPYC)."]}